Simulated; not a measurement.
{"title": "First ligand exchange, on hydroxylated anatase TiO₂(001), with 4.7 terminal OH per nm²: Hf(NMe₂)₄ binds at O–H and loses NMe₂ as HNMe₂", "sort": "first ligand exchange", "process": "Steps of this sort occur in a precursor's half-cycle of atomic layer deposition. These molecules and this surface are one of many combinations that were calculated for comparison, and need not be a working process.", "equation": "O–H* + Hf(NMe₂)₄ → O–Hf(NMe₂)₃* + HNMe₂", "notation": "A star marks what is bound to the surface. NMe₂ is dimethylamido.", "surface": "hydroxylated anatase TiO₂(001), with 4.7 terminal OH per nm²", "molecules": ["Hf(NMe₂)₄, tetrakis(dimethylamido)hafnium (TDMAH)", "HNMe₂, dimethylamine"], "series": [{"series": "on several surfaces: Hf(NMe₂)₄ binds at X–H and loses NMe₂ as HNMe₂", "what_changes": "the surface", "here": "hydroxylated anatase TiO₂(001), with 4.7 terminal OH per nm²"}, {"series": "on hydroxylated anatase TiO₂(001), with 4.7 terminal OH per nm²: M(NMe₂)₄ binds at O–H and loses NMe₂ as HNMe₂", "what_changes": "the central atom M", "here": "Hf"}, {"series": "on hydroxylated anatase TiO₂(001), with 4.7 terminal OH per nm²: HfL₄ binds at O–H and loses L as HL", "what_changes": "the ligand L", "here": "NMe₂"}], "method": {"slab": "The slab was cut from the bulk crystal, with 4 trilayers, of which the lowest 2 are held. Split water has opened every third row of its Ti–O–Ti bridges, at places that were sought with the learned potential PET-MAD and ranked in r²SCAN+rVV10. Its back has the same ending, which is held too. The cell has r²SCAN+rVV10's own lattice constants. The spacing of the opened rows is this cell's, and the slab leaves out the real clean face's reconstruction. One OH in six gives no hydrogen bond. For this record DFT relaxed all but the 63 held atoms of the slab's 126 (Ti₃₆H₁₂O₇₈), in a periodic cell of 11.33 by 11.33 Å at 90° (1.28 nm²) that is 32.5 Å high.", "dft": "Plane-wave PAW DFT in our DFT code, with a cutoff of 540 eV (around which the plane waves fade out), a 2×2 mesh of k-points shifted from Γ by 0.5 and 0.5 of a step, Gaussian smearing of 0.01 eV and a dipole correction. Each gas is one molecule in a box, at the same cutoff. Structures were converged on r²SCAN+rVV10's own forces, to 0.03 eV/Å unless a doubt says otherwise, by our optimiser, in which a learned potential only chooses the next point. Each energy is then a single point with a search for lower electronic states, magnetic ones included. The values in HSE06-D3(BJ), rev-vdW-DF2 and RPBE are such single points on r²SCAN+rVV10's structures, and not those methods' own minima or saddles. RPBE has no dispersion term, so can put a state that dispersion binds, as it does a large adsorbed molecule, far too high.", "search": "Paths were searched with the potential PET-MAD (PET-MAD-S 1.6, learned from r²SCAN without spin), with D3(BJ) added. From 26 choices of reacting atoms it relaxed 224 poses with the bonds half made, tried to climb from 35 of them to saddles, and drove the bonds from 20 other starts, and found 20 paths, repeats included. The choices were of these sorts: at an OH bonded to one Ti, with that group's own hydrogen; at an OH bonded to one Ti, with the proton of a neighbour, an OH bonded to one Ti; at an OH bonded to one Ti, with that group's own hydrogen, from a start that also touches an OH bonded to one Ti; at an OH bonded to one Ti, with that group's own hydrogen, from a start that also touches an O atom bonded to three Ti. A second learned potential made 186 further searches for saddles and relaxed 200 poses of the adsorbed gas. One of the lowest paths was then tried in DFT. A lower path, or another reaction altogether, may exist. Any barrier between the gas and the path's start wasn't searched for in DFT.", "zero_point_terms": "They are harmonic, from the vibrations of 19 atoms at and around the reacting bonds, with all the others held. Each is for r²SCAN+rVV10's own states, and needn't suit a method whose value is between others. None is given for a value whose free molecule isn't wholly among those atoms.", "warnings": "The optimiser's points go through the program's interface for dynamics, which can warn of a trajectory's energy whenever the search jumps to an unrelated structure. A real change of electronic state at a given structure shows against its single point, and is then listed as a doubt."}, "known_errors": ["This sort of step missed our check against measurements. Against 4 measured apparent activation energies, of silanes with silica's OH and of water with Al–CH₃, with zero-point terms added, r²SCAN+rVV10 was off by 0.27 eV on average (31% of their mean size), and too low in 2. On the same structures the error was 0.26 eV (30%) in HSE06-D3(BJ), 0.28 eV (33%) in rev-vdW-DF2, 0.48 eV (56%) in RPBE. Of 5 differences over 0.3 eV between those cases, r²SCAN+rVV10 had the right sign in 3, and was off by 0.45 eV (55%) on average. One reference was measured in supercritical CO₂, and one is our slope through two measured rates. No barrier of a metal precursor, or on a nitride, was checked. As a rough test of energies, one molecule's ligand exchanges in r²SCAN+rVV10 released this share of a whole cycle's measured heat, which includes the film's condensation: 72% for Al₂O₃.", "In 97 random steps of this kind, searched with one potential, a second search with twice the tries found a path more than 0.1 eV lower, or one with no barrier, in 16, where barriers averaged 0.9 eV. Three slower ones hadn't ended, and neither search can find a mechanism that wasn't among its routes.", "On our structures, mostly of non-metals, VASP's single points repeated 133 of r²SCAN+rVV10's barriers to 0.008 eV on average (1% of their mean size), and 159 reaction energies to 0.012 eV (1%). A finer k-mesh moved such values by under 0.01 eV on average (under 1%), and by 0.17 eV at most.", "Energies are electronic ones, extrapolated to no smearing, with no zero-point, thermal or entropy terms and no spin–orbit coupling. They hold for this slab and coverage, and the slab's size wasn't varied for this case."], "reacting_bonds": {"site_and_mechanism": "at an OH bonded to one Ti, with the proton of a neighbour, an OH bonded to one Ti", "bonds_to_form": ["H125–N129", "Hf127–O119"], "bonds_to_break": ["O118–H125"], "pairs_that_the_search_drew_together": ["H122–O118"], "bonds_free_to_break_or_stay": ["Hf127–N129", "O119–H122"]}, "outcome": "No barrier was found along this path. DFT followed it downhill to the reacted state. It starts 0.46 eV below the reactants apart, with the gas's nearest atom 2.4 Å from one of the surface's. The path's largest rise is from the path's end to the products apart.", "values": [{"quantity": "barrier from the path's start to its end", "definition": "No saddle was found, in r²SCAN+rVV10. The other methods didn't test that.", "eV": {"r²SCAN+rVV10": 0.0}}, {"quantity": "largest rise", "definition": "Each method's own largest rise from one state to a later one, between the reactants and the products, among the states that it calculated. In r²SCAN+rVV10 it's from the path's end to the products apart.", "eV": {"r²SCAN+rVV10": 0.6, "HSE06-D3(BJ)": 0.46, "rev-vdW-DF2": 0.47, "RPBE": 0.0}, "agreement": "The slab's 3 methods with dispersion span 0.14 eV, or 23% of r²SCAN+rVV10's value.", "zero_point_term_to_add_eV": {"r²SCAN+rVV10": -0.09}}, {"quantity": "reaction energy", "definition": "The energy of the products apart less that of the reactants apart. It's negative where the step releases energy. The surface after was relaxed from this path's end, and may not be in its lowest form.", "eV": {"r²SCAN+rVV10": -1.73, "HSE06-D3(BJ)": -1.88, "rev-vdW-DF2": -1.54, "RPBE": -0.71}, "agreement": "The slab's 3 methods with dispersion agree on the sign, and span 0.34 eV, or 20% of r²SCAN+rVV10's value. RPBE, without dispersion, has the same sign as r²SCAN+rVV10."}, {"quantity": "reaction energy to the lowest product found", "definition": "The same equation's energy, to the lowest product of a separate search over sites and conformers, which a learned potential proposed and DFT relaxed. No path to that product was calculated. This case's series take this value. Its route or site, before it relaxed: at an OH bonded to one Ti, with the proton of a neighbour, an OH bonded to one Ti. In it O117 is bonded to Ti107 and Hf127; O118 is bonded to H125, Ti104 and Hf127; Hf127 is bonded to N147, N156, N138, O117 and O118. It's the lower of the two in r²SCAN+rVV10, but in RPBE the product of the plain reaction energy lies lower.", "eV": {"r²SCAN+rVV10": -1.86, "HSE06-D3(BJ)": -1.96, "rev-vdW-DF2": -1.61, "RPBE": -0.54}, "agreement": "The slab's 3 methods with dispersion agree on the sign, and span 0.35 eV, or 19% of r²SCAN+rVV10's value. RPBE, without dispersion, has the same sign as r²SCAN+rVV10."}, {"quantity": "reaction energy before anything leaves", "definition": "The energy of the path's end less that of the reactants apart.", "eV": {"r²SCAN+rVV10": -2.33, "HSE06-D3(BJ)": -2.35, "rev-vdW-DF2": -2.01, "RPBE": -0.11}, "agreement": "The slab's 3 methods with dispersion agree on the sign, and span 0.34 eV, or 15% of r²SCAN+rVV10's value. RPBE, without dispersion, has the same sign as r²SCAN+rVV10."}, {"quantity": "desorption energy of what leaves", "definition": "The energy of the products apart less that of the path's end. It includes the surface's relaxation afterwards, and no barrier to it was searched for.", "eV": {"r²SCAN+rVV10": 0.6, "HSE06-D3(BJ)": 0.46, "rev-vdW-DF2": 0.47, "RPBE": -0.6}, "agreement": "The slab's 3 methods with dispersion agree on the sign, and span 0.14 eV, or 23% of r²SCAN+rVV10's value. RPBE, without dispersion, has the opposite sign to r²SCAN+rVV10.", "zero_point_term_to_add_eV": {"r²SCAN+rVV10": -0.09}}], "notes": ["DFT's first path had no barrier, and ended on the surface, before anything left, at -2.33 eV from the reactants apart in r²SCAN+rVV10. It then tried the proposed paths whose products the potential put lower. That gave no path, so this record gives the first."], "states": {"about": "All of these are r²SCAN+rVV10's, unless a key names another method. An atom's number is its place in the cell, and a bonded neighbour is any atom within about 1.3 times the sum of the covalent radii, which at a saddle can be a mere contact. Energies count from the surface before the step, with any arriving gas far away. Stiff vibrations are the harmonic ones above 1300 cm⁻¹, of the atoms around the reacting bonds alone. A slab's gap and edges are those of the whole thin slab at its k-points, surface states and underside included, so they aren't the material's own. Those points omit Γ, so they can overstate even the slab's gap, and serve only to compare states. Where a molecule has no bound empty level, its LUMO is a state of its box. The dipole is the whole cell's, and is positive where its positive end is on top.", "in_order": [{"state": "the surface before the step", "is": "a minimum", "lengths_Å": {"O118–H125": 0.97, "H122–O118": 1.6, "O119–H122": 0.99}, "stiff_vibrations_per_cm": [3105, 3617], "bonded_neighbours_Å": {"O118": "H125 0.97, Ti104 1.84", "O119": "H122 0.99, Ti108 1.75", "H122": "O119 0.99", "H125": "O118 0.97"}, "bader_charges_e": {"O118": -1.18, "O119": -1.13, "H122": 0.65, "H125": 0.62}, "gap_eV": {"r²SCAN+rVV10": 3.1, "HSE06-D3(BJ)": 4.25}, "band_edges_from_the_vacuum_eV": {"r²SCAN+rVV10": {"highest_filled": -8.0, "lowest_empty": -4.9}, "HSE06-D3(BJ)": {"highest_filled": -8.79, "lowest_empty": -4.54}}, "dipole_e_Å": 0.01}, {"state": "the arriving gas", "is": "a molecule of HfC₈H₂₄N₄", "lengths_Å": {"Hf127–N129": 2.03}, "bonded_neighbours_Å": {"Hf127": "N129 2.03, N147 2.03, N156 2.04, N138 2.04", "N129": "C130 1.44, C128 1.45, Hf127 2.03"}, "bader_charges_e": {"Hf127": 2.4, "N129": -1.27}, "homo_lumo_gap_eV": {"r²SCAN+rVV10": 4.44, "HSE06-D3(BJ)": 4.79}}, {"state": "the path's start", "is": "no minimum, but the point from which DFT's free relaxation began, as the potential's search placed it", "energy_eV": -0.46, "lengths_Å": {"H125–N129": 4.03, "Hf127–O119": 4.49, "O118–H125": 0.97, "H122–O118": 1.61, "Hf127–N129": 2.03, "O119–H122": 0.99}}, {"state": "the path's end", "is": "a minimum", "energy_eV": -2.33, "lengths_Å": {"H125–N129": 1.02, "Hf127–O119": 2.26, "O118–H125": 2.51, "H122–O118": 1.45, "Hf127–N129": 2.34, "O119–H122": 1.04}, "bonded_neighbours_Å": {"O118": "Ti104 1.70", "O119": "H122 1.04, Ti108 1.88, Hf127 2.26", "H122": "O119 1.04", "H125": "N129 1.02", "Hf127": "N156 2.02, N147 2.02, N138 2.06, N129 2.34, O119 2.26", "N129": "H125 1.02, C130 1.48, C128 1.48, Hf127 2.34"}, "bader_charges_e": {"O118": -1.09, "O119": -1.27, "H122": 0.65, "H125": 0.41, "Hf127": 2.46, "N129": -1.13}, "gap_eV": {"r²SCAN+rVV10": 0.44, "HSE06-D3(BJ)": 1.37}, "dipole_e_Å": 0.59}, {"state": "the surface after the step", "is": "a minimum", "lengths_Å": {"Hf127–O119": 2.05, "H122–O118": 1.0, "O119–H122": 1.62}, "stiff_vibrations_per_cm": [3086], "bonded_neighbours_Å": {"O118": "H122 1.00, Ti104 1.78", "O119": "Ti108 1.78, Hf127 2.05", "H122": "O118 1.00", "Hf127": "N138 2.00, N147 2.01, N156 2.02, O119 2.05, C139 2.86"}, "bader_charges_e": {"O118": -1.19, "O119": -1.2, "H122": 0.65, "Hf127": 2.42}, "gap_eV": {"r²SCAN+rVV10": 0.84, "HSE06-D3(BJ)": 1.77}, "band_edges_from_the_vacuum_eV": {"r²SCAN+rVV10": {"highest_filled": -5.22, "lowest_empty": -4.38}, "HSE06-D3(BJ)": {"highest_filled": -5.84, "lowest_empty": -4.07}}, "dipole_e_Å": 0.38}, {"state": "the leaving gas", "is": "a molecule of C₂H₇N", "lengths_Å": {"H125–N129": 1.01}, "bonded_neighbours_Å": {"H125": "N129 1.01", "N129": "H125 1.01, C128 1.45, C130 1.45"}, "bader_charges_e": {"H125": 0.34, "N129": -1.03}, "homo_lumo_gap_eV": {"r²SCAN+rVV10": 5.14, "HSE06-D3(BJ)": 5.59}}]}, "structures": {"about": "Positions in Å of the reacting groups and the atoms that hold them, with the vacuum along +z. The slab is periodic in its plane, so two bonded atoms may be printed a cell apart. The minima and saddles are r²SCAN+rVV10's.", "the path's start": "Ti104 7.54 1.39 15.48; Ti108 7.56 6.06 15.57; O118 7.28 2.50 16.94; O119 7.61 5.07 17.02; H122 7.56 4.08 17.07; H125 6.36 2.47 17.28; Hf127 7.09 4.94 21.48; C128 6.95 1.97 21.94; N129 6.31 3.08 21.26; C130 5.15 2.66 20.50; H131 6.27 1.47 22.65; H132 7.30 1.20 21.23; H133 7.82 2.31 22.51; H134 5.41 1.92 19.73; H135 4.69 3.52 20.00; H136 4.39 2.19 21.15; C137 8.69 5.60 24.12; N138 7.43 5.26 23.48; C139 6.36 5.18 24.45; H140 8.97 4.86 24.88; H141 9.49 5.65 23.38; H142 8.63 6.58 24.63; H143 5.42 4.88 23.98; H144 6.19 6.14 24.95; H145 6.58 4.44 25.24; C146 9.60 4.08 19.72; N147 8.86 5.04 20.50; C148 9.47 6.36 20.49; H149 9.10 3.10 19.76; H150 10.63 3.96 20.09; H151 9.67 4.39 18.67; H152 8.86 7.07 21.07; H153 10.47 6.35 20.93; H154 9.55 6.76 19.47; C155 5.94 7.26 19.70; N156 5.74 6.24 20.71; C157 4.39 6.26 21.24; H158 6.98 7.25 19.37; H159 5.31 7.09 18.82; H160 5.71 8.26 20.09; H161 4.24 5.47 21.98; H162 4.15 7.22 21.73; H163 3.64 6.11 20.45", "the path's end": "Ti104 7.57 1.39 15.49; Ti108 7.54 6.00 15.59; O118 7.78 2.62 16.64; O119 7.38 5.01 17.18; H122 7.54 4.00 16.98; H125 5.77 3.18 18.03; Hf127 6.69 5.63 19.24; C128 6.96 2.53 19.55; N129 5.91 3.43 19.01; C130 4.63 3.17 19.71; H131 7.01 2.66 20.63; H132 6.74 1.49 19.31; H133 7.93 2.78 19.10; H134 4.34 2.12 19.59; H135 3.85 3.79 19.28; H136 4.76 3.40 20.76; C137 7.64 4.84 22.07; N138 6.53 5.32 21.28; C139 5.41 5.62 22.13; H140 7.40 3.91 22.61; H141 8.52 4.66 21.45; H142 7.93 5.58 22.85; H143 4.55 5.96 21.55; H144 5.65 6.41 22.86; H145 5.09 4.75 22.72; C146 9.79 6.01 18.81; N147 8.54 6.43 19.40; C148 8.75 7.48 20.37; H149 9.63 5.20 18.10; H150 10.50 5.66 19.57; H151 10.27 6.84 18.27; H152 7.81 7.76 20.86; H153 9.45 7.18 21.16; H154 9.16 8.38 19.89; C155 5.80 8.53 18.76; N156 5.39 7.15 18.96; C157 3.98 7.05 19.26; H158 6.87 8.59 18.57; H159 5.28 8.98 17.91; H160 5.56 9.14 19.65; H161 3.67 6.01 19.41; H162 3.72 7.62 20.17; H163 3.37 7.45 18.43"}, "run_times": ["search for the step's paths with the learned potential PET-MAD and D3(BJ) (163 atoms): 5,612 s on 16 vCPUs (AMD EPYC).", "first guesses at the step's saddles with the learned potential PET-MAD and D3(BJ) (163 atoms): 512 s on 16 vCPUs (Intel Xeon).", "searches for saddles and their ends with a learned potential, and not DFT, 3 runs (163 atoms): 45 to 316 s each on one shared H100.", "turning groups about their bonds, with no energies: 3 s on 4 vCPUs (Intel Xeon).", "relaxations with a learned potential, and not DFT, 2 runs (153 to 163 atoms): 34 to 70 s each on one shared H100.", "checks of the proposed structures with the learned potential PET-MAD and D3(BJ), 2 runs (163 atoms): 184 to 731 s each on 8 vCPUs (AMD EPYC).", "r²SCAN+rVV10 relaxation in our DFT code, with the learned potential PET-MAD choosing the steps, 10 runs (126 to 163 atoms): 84 to 627 s each on 16 vCPUs (AMD EPYC).", "r²SCAN+rVV10 single point in our DFT code, with a search for lower electronic states, 12 runs (126 to 163 atoms): 269 to 2,413 s each on 16 vCPUs (AMD EPYC, Intel Xeon).", "r²SCAN+rVV10 relaxation of a molecule in our DFT code, with the learned potential PET-MAD choosing the steps (37 atoms): 97 s on 16 vCPUs (AMD EPYC).", "r²SCAN+rVV10 single point of a molecule in our DFT code, with a search for lower electronic states (37 atoms): 53 s on 16 vCPUs (AMD EPYC).", "r²SCAN+rVV10 search for saddles and their ends in our DFT code, with the learned potential PET-MAD choosing the steps, 2 runs (163 atoms): 1,977 to 9,394 s each on 16 vCPUs (AMD EPYC).", "search for the lowest product with the learned potential PET-MAD and D3(BJ) (163 atoms): 1,038 s on 16 vCPUs (Intel Xeon).", "r²SCAN+rVV10 relaxation of a molecule in our DFT code, with the learned potential PET-MAD choosing the steps, 4 runs (10 atoms): 26 to 51 s each on 8 vCPUs (AMD EPYC, Intel Xeon).", "r²SCAN+rVV10 single point of a molecule in our DFT code, with a search for lower electronic states, 4 runs (10 atoms): 22 to 48 s each on 8 vCPUs (AMD EPYC, Intel Xeon).", "rev-vdW-DF2 single point in our DFT code, with a search for lower electronic states, 3 runs (126 to 153 atoms): 136 to 702 s each on 16 vCPUs (AMD EPYC, Intel Xeon).", "RPBE single point in our DFT code, with a search for lower electronic states, 3 runs (126 to 153 atoms): 183 to 691 s each on 16 vCPUs (AMD EPYC).", "HSE06-D3(BJ) single point in our DFT code, with a search for lower electronic states, 3 runs (126 to 153 atoms): 34 to 44 s each on one H200.", "rev-vdW-DF2 single point of a molecule in our DFT code, with a search for lower electronic states (37 atoms): 39 s on 16 vCPUs (AMD EPYC).", "RPBE single point of a molecule in our DFT code, with a search for lower electronic states (37 atoms): 22 s on 16 vCPUs (AMD EPYC).", "HSE06-D3(BJ) single point of a molecule in our DFT code, with a search for lower electronic states (37 atoms): 14 s on one H200.", "rev-vdW-DF2 single point of a molecule in our DFT code, with a search for lower electronic states, 2 runs (10 atoms): 16 to 22 s each on 8 vCPUs (AMD EPYC).", "RPBE single point of a molecule in our DFT code, with a search for lower electronic states, 2 runs (10 atoms): 7 to 13 s each on 8 vCPUs (AMD EPYC).", "HSE06-D3(BJ) single point of a molecule in our DFT code, with a search for lower electronic states, 2 runs (10 atoms): 19 to 26 s each on 8 vCPUs (AMD EPYC).", "rev-vdW-DF2 single points on 2 structures in our DFT code, with a search for lower electronic states (163 atoms): 1,044 s on 16 vCPUs (AMD EPYC).", "RPBE single points on 2 structures in our DFT code, with a search for lower electronic states (163 atoms): 983 s on 16 vCPUs (AMD EPYC).", "HSE06-D3(BJ) single points on 2 structures in our DFT code, with a search for lower electronic states (163 atoms): 77 s on one H200.", "r²SCAN+rVV10 force constants by finite differences in our DFT code, 7 runs (37 to 163 atoms): 541 to 4,945 s each on 16 vCPUs (AMD EPYC, Intel Xeon).", "r²SCAN+rVV10 force constants by finite differences in our DFT code, 2 runs (10 atoms): 170 to 211 s each on 8 vCPUs (AMD EPYC)."]}